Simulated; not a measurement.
{"formula": "Y5Rh4Zn", "space_group": "P4/mmm", "property": "orbital make-up of the electronic states", "method": {"name": "r²SCAN, with Löwdin's projections of the states", "program": "our DFT code", "known_error": "In our tests on 61 crystals, our DFT code and VASP agreed within 0.05 eV on a centre and 1 point on a share nine times in ten, but another choice of orbitals often changes a share by 10 to 60% of itself, and typically moves a centre by 0.1 eV, or by 0.3 for an early metal's d and 0.7 for a metal's p."}, "notes": ["Our DFT code projects the states on free atoms' orbitals, made orthogonal by Löwdin's method, and our own script averages over energy, so counts and shares are approximate.", "A shell's centre is the mean energy of the middle 80% of its filled states, over all its element's atoms, and its marks are the means around their 10% and 90% points. Its count includes its share of the bonds, so a formally empty shell has one too.", "In our tests against measurement (in arXiv:1505.05245 and arXiv:2007.11150), r²SCAN put the d states of Zn and Cd 1.6 to 3.2 eV too high.", "Energies are from the Fermi level, and states are counted down to −12 eV, or −17 for Y 4d and Zn 3d. A shell may have gaps between its marks, so its centre is a mean and needn't be a level. Weight in a distant band can pull a mark far out, and the centre too.", "Densities of states are of both spins, and are converged to about 5%, except beside narrow peaks and in dips. Those at the Fermi level are averaged over about 0.1 eV, so beside a steep edge they take in its tail.", "The rest of the states lies in shells that aren't named, such as most elements' outer s, or in no orbital, as between the atoms. Most metals' empty p shells aren't projected on, so their neighbours' counts and shares take in part of that weight.", "The d shell of Y is wide enough to take in part of the neighbours' states, so its weight in the filled states and at the Fermi level can be too high."], "structure": {"cell": {"a": 3.439, "c": 17.289}, "sites": [["Y", "1a", 0, 0, 0], ["Y", "2g", 0, 0, 0.1968], ["Y", "2g", 0, 0, 0.3924], ["Rh", "2h", 0.5, 0.5, 0.0986], ["Rh", "2h", 0.5, 0.5, 0.2961], ["Zn", "1d", 0.5, 0.5, 0.5]], "relaxed_in": "r²SCAN", "starting_structure": "a calculated one from the Alexandria database"}, "values": {"filled_shells": {"Y 4d": {"electrons_per_atom": 2.1, "centre_eV": -2.36, "lower_mark_eV": -3.9, "upper_mark_eV": -0.5}, "Rh 4d": {"electrons_per_atom": 8.4, "centre_eV": -2.47, "lower_mark_eV": -3.4, "upper_mark_eV": -1.5}, "Zn 3d": {"electrons_per_atom": 9.9, "centre_eV": -7.3, "lower_mark_eV": -7.4, "upper_mark_eV": -7.2}}, "states_at_the_fermi_level_per_eV_per_atom": 0.46, "mean_states_per_eV_per_atom_in_ranges_from_the_fermi_level": {"−1.5 to 0 eV": 0.51, "−0.3 to 0 eV": 0.39, "0 to 0.3 eV": 0.5, "0 to 1.5 eV": 0.64}, "shares_at_the_fermi_level_percent": {"Y 4d": 47, "Rh 4d": 32, "the rest": 21}, "states_at_the_fermi_level_per_eV_per_atom_of_its_element": {"Y 4d": 0.43, "Rh 4d": 0.36, "Zn 3d": 0.011}}, "ground_state": {"method": "r²SCAN", "program": "our DFT code", "energy_above_hull_meV_per_atom": 10, "magnetic_order": "none"}, "notes_on_the_results": {"notes": ["Within 1.5 eV of the Fermi level the density of states, per eV and atom and averaged over about 0.1 eV, is highest (0.88) at the upper end of that range. Within 1.5 eV of the Fermi level it is lowest (0.37) at −0.15 eV."]}, "run_times": {"this_property": ["Our DFT code, r²SCAN single point with density of states (10 atoms, 300 k-points, 1,444-point k-mesh for the density of states): 19 s on 16 vCPUs (AMD EPYC)."]}}